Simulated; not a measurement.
{"formula": "LiInPaSe3", "space_group": "P2_1/m", "property": "Bader charges", "method": {"name": "r²SCAN+rVV10, with Bader's analysis of the density", "program": "our DFT code", "known_error": "In our tests on over 100 crystals, our DFT code's and VASP's mean charges of an element differed by 0.01 e in the median, and by about 0.3 e at most, in perchlorates, where our DFT code's match a calculation with all the electrons."}, "notes": ["Sites are numbered by element in the order of the structure's list, and are given only where an element's atoms differ by 0.05 e or more.", "A Bader charge is not an oxidation state: in a salt it's usually smaller, and in an alloy it also counts how the atoms share the space.", "Our own script averages the atoms' charges, and gives any maximum of the density on a bond between two like atoms of a non-metal or metalloid to those atoms.", "The values leave out spin–orbit coupling.", "The remaining notes are on the crystal's structure and ground state.", "Few compounds of Pa have been made, so a missing competing phase is likelier than usual.", "A partly filled 5f shell has several states in r²SCAN, and a calculation can end in one that is up to 0.1 eV per atom above the lowest, with another gap and another ranking of the magnetic orders.", "r²SCAN puts the filled 5f levels of protactinium too high and the empty ones too low, so the real gap may be much wider than r²SCAN's.", "With spin–orbit coupling a gap in r²SCAN+rVV10 is usually too narrow, so it needn't be nearer the real one than the gap without.", "r²SCAN+rVV10 can choose the wrong magnetic order, or give one to a crystal that really has none."], "caution": "The crystal's structure or ground state is in some doubt; see the notes after the results.", "structure": {"cell": {"a": 8.871, "b": 4.239, "c": 9.153, "beta": 102.85}, "sites": [["Li", "2e", 0.0782, 0.25, 0.0926], ["In", "2e", 0.1928, 0.25, 0.749], ["Pa", "2e", 0.6752, 0.25, 0.6612], ["Se", "2e", 0.1233, 0.25, 0.3792], ["Se", "2e", 0.551, 0.25, 0.3358], ["Se", "2e", 0.791, 0.25, 0.9695]], "relaxed_in": "r²SCAN+rVV10", "starting_structure": "a calculated one from the Alexandria database"}, "values": {"mean_charges_e": {"Li": 0.87, "In": 0.66, "Pa": 2.08, "Se": -1.2}, "charges_of_unlike_sites_e": {"Se1": -1.16, "Se2": -1.12, "Se3": -1.32}, "mean_basin_volumes_Å3": {"Li": 3.6, "In": 30.0, "Pa": 21.7, "Se": 36.6}}, "ground_state": {"method": "r²SCAN+rVV10", "program": "our DFT code", "energy_above_hull_meV_per_atom": 96, "magnetic_order": "antiferromagnetic"}, "notes_on_the_results": {"notes": ["The remaining notes are on the crystal's structure and ground state.", "The ground state's moments on protactinium are the spins alone, without the orbital moments that spin–orbit coupling brings. The real moments on protactinium, and their order, may be quite different, or they may vanish.", "The ground state's band edges weren't searched for again with spin–orbit coupling, so its gap with that may be too wide."]}, "run_times": {"this_property": ["Our DFT code, r²SCAN+rVV10 single point with Bader charges (24 atoms, 64 k-points, spin-polarised): 4.4 min on 16 vCPUs (Intel Xeon)."]}}